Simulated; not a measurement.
{"property": "core-level binding energies and their shifts (XPS)", "surface": "bare NiSi(010), in the setting Pnma, whose b is the shortest axis", "species": "SiI4 (silicon tetraiodide), after a reaction on the surface. It is split into I2Si (bonded to the surface's Ni and Si) and 2 × I (bonded to the surface's Ni and Si). Within the adsorbate 2 I–Si bonds opened. Within the slab 4 Ni–Si bonds opened.", "structure_from": "r²SCAN+rVV10 in our DFT code relaxed it, after a search with a learned potential. That search was for the whole adsorbate and met this product on the way, so other products may lie lower, and the barrier to it wasn't calculated. In that functional it lies at -4.15 eV from the clean slab and the free adsorbate.", "series": ["Core levels of the products of the adsorption of the compounds SiX4 on bare NiSi(010), in the setting Pnma, whose b is the shortest axis, changing the ligands", "Core levels of the products of the adsorption of the compounds MI4 on bare NiSi(010), in the setting Pnma, whose b is the shortest axis, changing the central atom M", "Core levels of the products of the adsorption of SiI4 on bare silicides and aluminides, changing the compound"], "slab": "The slab was cut from the bulk crystal, with 5 atomic layers. The lowest 2 are held at the bulk's places. Here its cell has 40 Ni, 41 Si and 4 I in all, on 1.13 nm², which makes 0.89 of the added species per nm². This five-layer slab takes a (1×2) distortion of up to 0.5 Å, which is calculated and not a measured one, and an adsorbate can change it. The clean face is metastable, as a rearranged form of a slab of 80 atoms lies about 0.1 eV lower in r²SCAN+rVV10.", "definition": "A binding energy is the energy that takes one electron out of that atom's core shell, with the other electrons relaxed and the nuclei held, as in the main line of an X-ray photoelectron spectrum (XPS). It counts from the Fermi level. For a shift from a gas, the clean face's work function is added. A shift is this line less the other, so that a positive one is a higher binding energy. Its initial-state part is the change in the depth of the shell's Kohn–Sham level without a hole, and its final-state part is the rest, which is negative where the hole is better screened. Satellites, multiplets and vibrations are left out.", "method": "Plane-wave PAW DFT in VASP 6.6.1, in r²SCAN, RPBE and PBEsol, all on that one structure, with a cutoff of 450 eV, real-space projectors, Gaussian smearing of 0.15 eV, a shifted 3×3 mesh, and the Coulomb kernel cut off across the vacuum. The PAW files are Ni, Si_GW and I. Each energy is the difference of two self-consistent total energies, with and without the hole (ΔSCF). The hole is spherical and has no spin, and the rest of the core is frozen. The runs have no spin. The electron goes to the Fermi level. Our own classical correction, for a charge and its mirror image with the calculated dipole, takes out the repulsion of the hole's periodic images. Charges are Bader's, from critic2, and count the hole's own. They're only a rough guide to a shift, since a hole makes its atom's basin swell, and the border between two atoms of one element moves easily. So a species' gain of Bader electrons overstates what the hole draws from the slab, most of all where its atom is bonded to the surface. A bond here is a distance within about 0.4 Å of the sum of two covalent radii.", "scale": "The calculation gives only differences, so each functional is made to match one measured line of each element, which no shift depends on: Si 2p3/2 at 107.1 eV in SiH4 gas (our estimate from the 107.3 eV that Ozaki et al., 2016 give for Si 2p, which we take for the doublet's centre); I 3d5/2 at 627.56 eV in HI gas (as given by Beach, 1985); Ni 2p3/2 at 852.8 eV from the Fermi level in NiAl (as given by Hsu et al., 1988).", "known_errors": "Our lab check was on faces of metals, clean and with atoms or small molecules. r²SCAN missed 19 measured shifts of the substrate's own top atoms by 0.07 eV on average, or 20% of their mean size (RPBE by 0.06 eV and PBEsol by 0.06 eV), and by 0.1 at most, and had the right sign in 15 of the 15 of 0.2 eV or more. It missed 34 binding energies by 0.20 eV on average, or 0.05% (RPBE by 0.26 eV and PBEsol by 0.27 eV), and by 0.7 at most. In a change of those from one species or surface to another it missed by 0.29 eV, or 23% of the changes' mean size. That met our own marks. It had no case like this one, with such a species on this sort of substrate, so these values' errors may be larger. The scale of Ni is set in a metallic crystal, and carries over to other materials less well. On such scales r²SCAN's binding energies of gases were off from measurements by -0.1 to +0.1 eV for Sn, -1.2 to -0.3 eV for Ti, -1.1 to -0.3 eV for Cr, +0.3 to +0.4 eV for Fe and +0.2 to +0.9 eV for Co (at most 0.3%), and no other element was tested. A distance between such a line and another element's has that error too, and shifts between like compounds should be surer. On the molecules by which we chose the PAW files, r²SCAN's shifts differed on average from those of all-electron PySCF, whose whole core relaxes, by 0.18 eV for Si (7%; 6 molecules; 0.11 eV in the final-state part alone), 0.05 eV for I (1%; 3 molecules; 0.32 eV in the final-state part alone) and 0.08 eV for Ni (8%; 3 molecules; 0.23 eV in the final-state part alone). In tests on Al, Cu or Ru, a line moved by 0.02 eV on average and 0.07 at most with the holes twice as far apart, at the same coverage (6 holes, in PBEsol); by 0.01 eV on average and 0.02 at most with a finer k-mesh (6 holes, in PBEsol); by 0.04 eV on average and 0.14 at most with a cutoff of 600 eV and exact projectors (6 holes, in r²SCAN). At the top of a tall species the holes' distance moved one by 0.11 eV. No thicker slab of a metal was tested. No shift of a surface species from a free molecule was checked against measurements, and such a one also has the error of the face's vacuum level. The lines are for this coverage, and include the field of the species in the other cells. In three PBEsol tests outside metals, a quarter of the coverage moved a line by 0.14 to 0.37 eV, or 14 to 27% of the species' change to the vacuum level. A line also depends on its structure: bonds 0.02 Å shorter moved one molecule's Hf 4f by 0.22 eV.", "substrate": {"about": "Its own lines are of a hole in a supercell of 96 atoms of the bulk crystal, at the slab's calculated lattice. The scales' crystals have lattices of their own, so even a pure metal's line can differ a little from the one that sets its scale.", "binding_energy_eV": {"Ni 2p3/2": {"r²SCAN": 853.74, "RPBE": 853.68, "PBEsol": 853.66}, "Si 2p3/2": {"r²SCAN": 99.57, "RPBE": 99.68, "PBEsol": 99.77}}, "clean_face's_work_function_eV": {"r²SCAN": 4.72, "RPBE": 4.54, "PBEsol": 4.73}, "work_function_with_the_species_in_r²SCAN_eV": 4.5}, "lines": [{"line": "Si 2p3/2", "atom": "Si1", "which_is": "Si in I2Si, bonded to 2 I, and to 2 Si of the surface", "atoms_like_it_with_itself": 1, "bond_lengths_ang": {"I": [2.55, 2.59], "surface Si": [2.29, 2.33]}, "height_over_the_clean_face's_outermost_heavy_atom_ang": 1.6, "binding_energy_eV": {"r²SCAN": 100.15, "RPBE": 100.14, "PBEsol": 100.26}, "shifts": [{"from": "the substrate's own line", "eV": {"r²SCAN": 0.58, "RPBE": 0.47, "PBEsol": 0.49}, "initial-state_part_in_r²SCAN_eV": 0.59, "final-state_part_in_r²SCAN_eV": -0.01}, {"from": "free SiI4's Si bonded to 4 I", "eV": {"r²SCAN": -3.92, "RPBE": -3.83, "PBEsol": -3.72}, "initial-state_part_in_r²SCAN_eV": -1.52, "final-state_part_in_r²SCAN_eV": -2.4}], "in_r²SCAN": {"bader_charge_without_and_with_the_hole_e": [0.39, -0.55], "species'_gain_of_bader_electrons_with_the_hole": 1.48, "correction_for_the_hole's_images_already_included_eV": 0.0}}, {"line": "I 3d5/2", "atom": "I2", "which_is": "I, bonded to Si and Ni of the surface", "atoms_like_it_with_itself": 2, "bond_lengths_ang": {"surface Si": [2.63], "surface Ni": [2.81]}, "height_over_the_clean_face's_outermost_heavy_atom_ang": 2.1, "binding_energy_eV": {"r²SCAN": 619.49, "RPBE": 619.54, "PBEsol": 619.55}, "shifts": [{"from": "free SiI4's I bonded to Si", "eV": {"r²SCAN": -2.3, "RPBE": -2.34, "PBEsol": -2.22}, "initial-state_part_in_r²SCAN_eV": 0.33, "final-state_part_in_r²SCAN_eV": -2.63}], "in_r²SCAN": {"bader_charge_without_and_with_the_hole_e": [-0.4, -0.01], "species'_gain_of_bader_electrons_with_the_hole": 0.68, "range_of_the_like_atoms'_initial-state_shifts_from_this_one_eV": [0.0, 0.25], "correction_for_the_hole's_images_already_included_eV": 0.0}}, {"line": "I 3d5/2", "atom": "I3", "which_is": "I in I2Si, bonded to Si, and to Ni of the surface", "atoms_like_it_with_itself": 2, "bond_lengths_ang": {"Si": [2.59], "surface Ni": [2.73]}, "height_over_the_clean_face's_outermost_heavy_atom_ang": 2.7, "binding_energy_eV": {"r²SCAN": 619.65, "RPBE": 619.68, "PBEsol": 619.68}, "shifts": [{"from": "free SiI4's I bonded to Si", "eV": {"r²SCAN": -2.14, "RPBE": -2.21, "PBEsol": -2.1}, "initial-state_part_in_r²SCAN_eV": 0.35, "final-state_part_in_r²SCAN_eV": -2.49}], "in_r²SCAN": {"bader_charge_without_and_with_the_hole_e": [-0.39, 0.02], "species'_gain_of_bader_electrons_with_the_hole": 0.82, "range_of_the_like_atoms'_initial-state_shifts_from_this_one_eV": [0.0, 0.06], "correction_for_the_hole's_images_already_included_eV": -0.01}}, {"line": "Ni 2p3/2", "atom": "Ni4", "which_is": "surface Ni bonded to 4 Si, and to I of the species", "atoms_like_it_with_itself": 4, "bond_lengths_ang": {"Si": [2.25, 2.27, 2.28, 2.29], "species I": [2.81]}, "height_over_the_clean_face's_outermost_heavy_atom_ang": 0.0, "binding_energy_eV": {"r²SCAN": 852.86, "RPBE": 852.83, "PBEsol": 852.83}, "shifts": [{"from": "the substrate's own line", "eV": {"r²SCAN": -0.88, "RPBE": -0.85, "PBEsol": -0.84}, "initial-state_part_in_r²SCAN_eV": -0.85, "final-state_part_in_r²SCAN_eV": -0.03}], "in_r²SCAN": {"bader_charge_without_and_with_the_hole_e": [-0.4, -0.01], "range_of_the_like_atoms'_initial-state_shifts_from_this_one_eV": [-0.08, 0.19], "correction_for_the_hole's_images_already_included_eV": 0.0}}, {"line": "Si 2p3/2", "atom": "Si5", "which_is": "surface Si bonded to 4 Ni and Si, and to I of the species", "atoms_like_it_with_itself": 2, "bond_lengths_ang": {"Ni": [2.26, 2.29, 2.33, 2.37], "Si": [2.51], "species I": [2.72]}, "height_over_the_clean_face's_outermost_heavy_atom_ang": 0.0, "binding_energy_eV": {"r²SCAN": 99.63, "RPBE": 99.7, "PBEsol": 99.82}, "shifts": [{"from": "the substrate's own line", "eV": {"r²SCAN": 0.06, "RPBE": 0.02, "PBEsol": 0.05}, "initial-state_part_in_r²SCAN_eV": 0.14, "final-state_part_in_r²SCAN_eV": -0.08}], "in_r²SCAN": {"bader_charge_without_and_with_the_hole_e": [0.55, -0.23], "range_of_the_like_atoms'_initial-state_shifts_from_this_one_eV": [0.0, 0.1], "correction_for_the_hole's_images_already_included_eV": 0.0}}, {"line": "Si 2p3/2", "atom": "Si6", "which_is": "surface Si bonded to 4 Ni and Si, and to Si of the species", "atoms_like_it_with_itself": 2, "bond_lengths_ang": {"Ni": [2.24, 2.29, 2.34, 2.39], "Si": [2.53], "species Si": [2.33]}, "height_over_the_clean_face's_outermost_heavy_atom_ang": 0.1, "binding_energy_eV": {"r²SCAN": 99.04, "RPBE": 99.15, "PBEsol": 99.27}, "shifts": [{"from": "the substrate's own line", "eV": {"r²SCAN": -0.52, "RPBE": -0.53, "PBEsol": -0.5}, "initial-state_part_in_r²SCAN_eV": -0.52, "final-state_part_in_r²SCAN_eV": 0.0}], "in_r²SCAN": {"bader_charge_without_and_with_the_hole_e": [0.48, -0.65], "correction_for_the_hole's_images_already_included_eV": 0.0}}], "agreement_of_the_functionals": {"shifts_whose_sign_they_agree_on": 6, "shifts_whose_sign_they_disagree_on": 0, "other_shifts_within_0.1_eV_of_zero_in_one_or_more": 1, "their_mean_span": "0.09 eV, or 6% of the shifts' mean size"}, "clean_face's_top_atoms'_binding_energies_in_r²SCAN_eV": ["Si bonded to 4 Ni and Si, 0.0 Å deep: 98.99", "Ni bonded to 4 Si, 0.0 Å deep: 852.90", "Si bonded to 5 Ni, 0.0 Å deep: 99.49", "Ni bonded to 5 Si, 0.1 Å deep: 852.82", "Ni bonded to 6 Si, 1.4 Å deep: 853.49", "Si bonded to 6 Ni and Si, 1.7 Å deep: 99.35", "Ni bonded to 6 Si, 2.0 Å deep: 853.55"], "structure": {"about": "In Å, with z along the outward normal. The atoms with lines are numbered, and the rest of the species and the slab's nearest atoms follow.", "cell_ang": [[10.179, 0.0, 0.0], [0.0, 11.095, 0.0], [0.0, 0.0, 20.0]], "atoms": ["Si1 0.00 0.00 0.00", "I2 1.49 -5.99 0.58", "I3 1.32 -1.90 1.18", "Ni4 1.97 -7.73 -1.57", "Si5 3.67 -1.03 -1.58", "Si6 -1.44 -1.05 -1.51", "I -1.21 1.93 1.15", "I 4.36 0.61 0.48", "Ni -3.14 -2.49 -1.66", "Si 1.12 1.28 -1.53", "Ni 1.91 -2.44 -1.43", "Si 2.95 -9.11 -3.09", "Si 0.35 -7.30 -3.13", "Ni 4.56 -3.13 -1.72", "Ni -0.66 -3.19 -1.72", "Si 3.79 -6.35 -1.63", "Ni 2.07 -0.20 -3.06", "Ni -2.98 -0.19 -3.04", "Ni 4.62 0.44 -3.19", "Ni -0.46 0.42 -3.13", "Si 5.52 -1.71 -3.13", "Si 0.42 -1.76 -3.08", "Ni 2.07 -5.78 -3.24", "Ni 4.49 2.61 -1.54", "Si 1.10 -4.56 -1.60", "Ni -0.66 2.78 -1.40", "Si 6.23 1.26 -1.67", "Si 2.90 -3.61 -3.13", "Ni 1.96 -7.92 -4.81", "Si -2.20 -3.67 -3.26", "Si 3.63 -0.80 -4.84", "Si -1.43 -0.79 -4.82"]}, "run_times": ["the ground state of a slab in VASP, in PBEsol and then RPBE and then r²SCAN (85 atoms): 1,368 s on 16 vCPUs (AMD EPYC).", "a core hole of a slab in VASP, in PBEsol and then RPBE and then r²SCAN, 6 runs (85 atoms): 1,369 to 2,407 s each on 16 vCPUs (AMD EPYC, Intel Xeon)."]}